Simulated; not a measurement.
{"formula": "Ca3GeN", "space_group": "Pm-3m", "property": "relaxed structure and formation energy", "method": {"name": "r²SCAN", "program": "dft", "known_error": "On compounds other than oxides and halides in our tests, it missed measured formation enthalpies by 0.06 eV per atom and volumes by 1.6% on average."}, "notes": ["A learned potential took the relaxation's first steps, and DFT finished it. No distortion of lower symmetry was looked for, except any that an order of spins or orbitals brings, so the crystal may be unstable against one.", "The hull is built from a list of measured and predicted phases of these elements, in the same method. Most of those were relaxed by a learned potential and then loosely by DFT, which in a few left the potential's cell as it was.", "The states at the Fermi level are averaged over about 0.1 eV.", "The formation energy is relative to fcc Ca, diamond Ge and N₂ molecules.", "Our list of phases has no other structure of this formula, so none was compared."], "caution": "Some of these results are doubtful; see the notes after them.", "structure": {"cell": {"a": 4.792}, "sites": [["Ca", "3c", 0, 0.5, 0.5], ["Ge", "1a", 0, 0, 0], ["N", "1b", 0.5, 0.5, 0.5]], "relaxed_in": "r²SCAN", "before_relaxation": {"source": "a measured one from the Crystallography Open Database", "space_group": "Pm-3m", "cell": {"a": 4.757}, "sites": [["Ca", "3c", 0, 0.5, 0.5], ["Ge", "1a", 0, 0, 0], ["N", "1b", 0.5, 0.5, 0.5]]}}, "values": {"formation_energy_eV_per_atom": -0.866, "energy_above_hull_meV_per_atom": 0, "cohesive_energy_eV_per_atom": 3.85, "band_gap_eV": 0.0, "states_at_fermi_level_per_eV_per_atom": 0.59, "unenhanced_sommerfeld_coefficient_mJ_per_K2_per_mol_of_atoms": 1.38, "density_g_per_cm3": 3.12, "volume_Å3_per_atom": 22.01, "magnetic_order": "ferromagnetic", "kind_of_order_is_decided_in_this_method": false, "net_moment_μB_per_formula_unit": 0.56, "dimensions_of_bonding": 3, "is_polar": false, "nearest_neighbours_Å": {"Ca–N": 2.4, "Ca–Ge": 3.39}, "neighbours": {"Ca": "2 N at 2.40 Å (180° apart), 8 Ca at 3.39 Å and 4 Ge at 3.39 Å", "Ge": "12 Ca at 3.39 Å [cuboctahedron]", "N": "6 Ca at 2.40 Å [NCa₆ octahedron]"}, "lowest_mixture_of_other_formulas": [{"formula": "Ca7Ge3N2", "space_group": "Cmmm", "share_of_atoms": 0.8, "formation_energy_eV_per_atom": -0.856, "structure_is_from": "Alexandria"}, {"formula": "Ca2N", "space_group": "R-3m", "share_of_atoms": 0.2, "formation_energy_eV_per_atom": -0.897, "structure_is_from": "the Materials Project"}], "energy_above_that_mixture_meV_per_atom": -2}, "measured": ["Measured at an unlisted temperature: a = 4.757 Å (Chern et al., Journal of Solid State Chemistry 96, 415, 1992; COD 1527231). The relaxed volume is 2.2% larger.", "Measured: volume 21.53 Å³/atom (diffraction)."], "notes_on_the_results": {"notes": ["The relaxed crystal is itself among the listed phases, one from the Materials Project, and the Materials Project or the COD lists a sample in its space group.", "The magnetic order is undecided, since the lowest states are too close to rank with confidence. DFT often gives a metal weak moments that the real one lacks, so this one's may not be real."]}, "run_times": {"relaxation_and_ground_state": ["r²SCAN single point, 8 runs: from 2 s (5 atoms, 500 k-points, light settings) to 27 s (5 atoms, 864 k-points, spin-polarised) on 4 vCPUs, summing to 1.7 min.", "r²SCAN single point (10 atoms, 432 k-points, spin-polarised): 8 s on 16 vCPUs (AMD EPYC).", "r²SCAN relaxation (5 atoms, 500 k-points, spin-polarised, 4 steps): 15 s on 4 vCPUs (AMD EPYC).", "r²SCAN single point with band energies (5 atoms, 864 k-points, bands at 85 k-points, spin-polarised): 14 s on 4 vCPUs (AMD EPYC).", "Together these used 11 vCPU-minutes."]}}